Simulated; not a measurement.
{"formula": "In5Bi2", "space_group": "C2/m", "property": "orbital make-up of the electronic states", "method": {"name": "r²SCAN+rVV10, with Löwdin's projections of the states", "program": "our DFT code", "known_error": "In our tests on 61 crystals, our DFT code and VASP agreed within 0.05 eV on a centre and 1 point on a share nine times in ten, but another choice of orbitals often changes a share by 10 to 60% of itself, and typically moves a centre by 0.1 eV, or by 0.3 for an early metal's d and 0.7 for a metal's p."}, "notes": ["Our DFT code projects the states on free atoms' orbitals, made orthogonal by Löwdin's method, and our own script averages over energy, so counts and shares are approximate.", "A shell's centre is the mean energy of the middle 80% of its filled states, over all its element's atoms, and its marks are the means around their 10% and 90% points. Its count includes its share of the bonds, so a formally empty shell has one too.", "Energies are from the Fermi level, and states are counted down to −17 eV. A shell may have gaps between its marks, so its centre is a mean and needn't be a level. Weight in a distant band can pull a mark far out, and the centre too.", "Densities of states are of both spins, and are converged to about 5%, except beside narrow peaks and in dips. Those at the Fermi level are averaged over about 0.1 eV, so beside a steep edge they take in its tail.", "The rest of the states lies in shells that aren't named, such as most elements' outer s, or in no orbital, as between the atoms.", "These states are calculated without spin–orbit coupling, which would split Bi 6p and In 5p."], "caution": "The crystal's structure or ground state is in some doubt; see the notes after the results.", "values": {"filled_shells": {"In 5s": {"electrons_per_atom": 1.3, "centre_eV": -4.85, "lower_mark_eV": -7.8, "upper_mark_eV": -1.2}, "In 5p": {"electrons_per_atom": 1.7, "centre_eV": null, "lower_mark_eV": null, "upper_mark_eV": -0.6}, "Bi 6s": {"electrons_per_atom": 1.7, "centre_eV": -10.7, "lower_mark_eV": -11.8, "upper_mark_eV": -4.7}, "Bi 6p": {"electrons_per_atom": 3.2, "centre_eV": -2.71, "lower_mark_eV": -6.3, "upper_mark_eV": -0.6}}, "states_at_the_fermi_level_per_eV_per_atom": 0.44, "mean_states_per_eV_per_atom_in_ranges_from_the_fermi_level": {"−1.5 to 0 eV": 0.49, "−0.3 to 0 eV": 0.45, "0 to 0.3 eV": 0.41, "0 to 1.5 eV": 0.46}, "shares_at_the_fermi_level_percent": {"In 5p": 47, "Bi 6p": 31, "In 5s": 17, "Bi 6s": 3, "the rest": 2}, "states_at_the_fermi_level_per_eV_per_atom_of_its_element": {"In 5s": 0.11, "In 5p": 0.29, "Bi 6s": 0.044, "Bi 6p": 0.47}}, "structure": {"cell": {"a": 13.975, "b": 4.375, "c": 6.693, "beta": 93.48}, "sites": [["In", "2a", 0, 0, 0], ["In", "4i", 0.099, 0, 0.4261], ["In", "4i", 0.2899, 0, 0.7836], ["Bi", "4i", 0.3751, 0, 0.2263]], "relaxed_in": "r²SCAN+rVV10", "starting_structure": "a calculated one from the Alexandria database"}, "ground_state": {"method": "r²SCAN+rVV10", "program": "our DFT code", "energy_above_hull_meV_per_atom": 41, "magnetic_order": "none"}, "notes_on_the_results": {"notes": ["Part of In 5p lies far down, among the s bands, which pull its lower mark down to −9.7 eV, and can pull its centre too, which comes out at −3.43 eV, so neither is given as a value.", "Within 1.5 eV of the Fermi level the density of states, per eV and atom and averaged over about 0.1 eV, is highest (0.55) at −0.95 eV. Within 1.5 eV of the Fermi level it is lowest (0.37) at +0.30 eV.", "The remaining notes are on the crystal's structure and ground state.", "The crystal's relaxation moved far from the starting structure."]}, "run_times": {"this_property": ["Our DFT code, r²SCAN+rVV10 single point with density of states (7 atoms, 486 k-points, 2,560-point k-mesh for the density of states): 39 s on 16 vCPUs (AMD EPYC)."]}}